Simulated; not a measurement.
{"formula": "Cs4H2BrF", "space_group": "Imma", "property": "electric field gradients and quadrupole couplings", "method": {"name": "r²SCAN+rVV10", "program": "dft", "known_error": "In our tests on 74 crystals, 83 quadrupole couplings of various elements lay typically 10% from the measured ones, and within 25% four times in five, though small ones can be far off."}, "notes": ["The gradients are for atoms at rest. Vzz is the tensor's principal value of largest size. A coupling is the size of eQVzz/h, for the isotope's tabulated quadrupole moment Q (Stone, IAEA, INDC(NDS)-0833, 2021). A site's number counts its element's sites in the structure's order.", "Our tests had no ²H.", "The remaining notes are on the crystal's structure and ground state.", "The gap in r²SCAN+rVV10 is typically 20 to 30% too narrow, by our tests."], "caution": "Some of these results are doubtful; see the notes after them.", "values": {"sites": {"Cs1": {"Vzz_1e21_V_per_m2": 2.82, "asymmetry": 0.48, "isotope": "133Cs", "quadrupole_coupling_size_MHz": 0.234, "highest_NQR_line_MHz": 0.049}, "Cs2": {"Vzz_1e21_V_per_m2": -2.4, "asymmetry": 0.84, "isotope": "133Cs", "quadrupole_coupling_size_MHz": 0.199, "highest_NQR_line_MHz": 0.039}, "H1": {"Vzz_1e21_V_per_m2": -0.028, "asymmetry": 0.04, "isotope": "2H", "quadrupole_coupling_size_MHz": 0.0019, "highest_NQR_line_MHz": 0.0015}, "H2": {"Vzz_1e21_V_per_m2": 0.032, "asymmetry": 0.04, "isotope": "2H", "quadrupole_coupling_size_MHz": 0.0022, "highest_NQR_line_MHz": 0.0017}, "Br": {"Vzz_1e21_V_per_m2": -0.98, "asymmetry": 0.54, "Vzz_axis": "at 59° to its shortest bond (to Cs)", "isotope": "79Br", "quadrupole_coupling_size_MHz": 7.29, "highest_NQR_line_MHz": 3.82}, "F": {"Vzz_1e21_V_per_m2": -0.37, "asymmetry": 0.83}}}, "structure": {"cell": {"a": 9.086, "b": 9.213, "c": 13.036}, "sites": [["Cs", "8h", 0, 0.0304, 0.2673], ["Cs", "8i", 0.2597, 0.25, 0.0136], ["H", "4a", 0, 0, 0], ["H", "4c", 0.25, 0.25, 0.25], ["Br", "4d", 0.25, 0.25, 0.75], ["F", "4b", 0, 0, 0.5]], "relaxed_in": "r²SCAN+rVV10", "starting_structure": "a calculated one from the Alexandria database"}, "ground_state": {"method": "r²SCAN+rVV10", "program": "dft", "energy_above_hull_meV_per_atom": 64, "magnetic_order": "none"}, "notes_on_the_results": {"notes": ["By Löwdin's projections, Br's p orbital along the axis of Vzz holds 1.80 electrons, and the two across it 1.78 each on average. These counts move charge from anions to cations, so they compare only between sites with like neighbours, and to about 0.03 electron. In our tests an imbalance of under 0.2 electron followed the gradient poorly.", "Where the asymmetry is near 1, Vzz's sign and axis say little."]}, "run_times": {"this_property": ["r²SCAN+rVV10 single point with electric field gradients (16 atoms, 72 k-points): 10 s on 16 vCPUs (Intel Xeon).", "r²SCAN+rVV10 single point (16 atoms, 72 k-points): 15 s on 16 vCPUs (Intel Xeon).", "Together these used 6.7 vCPU-minutes."]}}